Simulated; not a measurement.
{"formula": "La2InO2", "space_group": "I4/mmm", "property": "band gap", "method": {"name": "HSE06, without phonons or spin–orbit coupling", "program": "dft", "known_error": "We have no test on such magnets, and in our tests on 44 magnetic insulators of 3d metals HSE06 missed the measured gap by 0.7 eV on average."}, "notes": ["Whether the gap is direct is judged in the zone of the magnetic cell, which is twice as large as the crystal's primitive cell and folds its bands.", "HSE06 with spin–orbit coupling isn't set up here for magnets.", "Spin–orbit coupling, which is left out, may change this gap.", "The remaining notes are on the crystal's structure and ground state.", "r²SCAN can choose the wrong magnetic order, or give one to a crystal that really has none."], "structure": {"cell": {"a": 4.119, "c": 14.016}, "sites": [["La", "4e", 0, 0, 0.3352], ["In", "2a", 0, 0, 0], ["O", "4d", 0, 0.5, 0.25]], "relaxed_in": "r²SCAN", "starting_structure": "a calculated one from the Alexandria database"}, "values": {"band_gap_eV": 0.14, "gap_type": "indirect", "least_direct_gap_eV": 0.18, "band_gap_with_spin_orbit_eV": null, "sizes_of_the_largest_moments_within_atomic_spheres_μB": {"In": 0.51}}, "ground_state": {"method": "r²SCAN", "program": "dft", "energy_above_hull_meV_per_atom": 20, "band_gap_eV": 0.19, "magnetic_order": "antiferromagnetic"}, "run_times": {"this_property": ["HSE06 single point with band energies, 6 runs (10 atoms, 36 k-points, spin-polarised): from 22 s to 44 s (both of those: bands at 6 k-points) on 16 vCPUs (AMD EPYC), summing to 3.4 min."]}}